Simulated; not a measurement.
{"formula": "Cs2CdSn3Se8", "space_group": "P2_12_12_1", "property": "relaxed structure and ground state", "method": {"name": "revPBE", "program": "dft", "in_general": "The crystal is relaxed with density functional theory in a plane-wave PAW code, using revPBE, a GGA functional, with spin. DFT starts from a learned potential's guess (PET-MAD or PET-OMat) where that lies near the starting structure, and from the starting structure too where the guess goes far. A few collinear magnetic orders are tried wherever a moment survives, and the relaxation keeps the starting symmetry unless such an order lowers it. All this is at 0 K, for perfectly ordered crystals, without zero-point energy, spin–orbit coupling, a Hubbard U or long-range dispersion forces."}, "values": {"volume_Å3_per_atom": 43.3, "density_g_per_cm3": 3.74, "formation_energy_eV_per_atom": -0.673, "band_gap_eV": 1.53, "least_direct_gap_eV": 1.53, "magnetic_order": "none"}, "structure": {"cell": {"a": 8.328, "b": 15.025, "c": 19.381}, "sites": [["Cs", "4a", 0.236, 0.2268, 0.1624], ["Cs", "4a", 0.2476, 0.8743, 0.0549], ["Cd", "4a", 0.0185, 1.0097, 0.3494], ["Sn", "4a", 0.0183, 0.4711, 0.6511], ["Sn", "4a", 0.232, 0.4501, 0.9836], ["Sn", "4a", 0.231, 0.4595, 0.3191], ["Se", "4a", -0.0034, 0.0857, 0.952], ["Se", "4a", -0.0041, 0.081, 0.7431], ["Se", "4a", 0.0209, 0.9017, 0.2364], ["Se", "4a", 0.0245, 0.8988, 0.461], ["Se", "4a", 0.2321, 0.6246, 0.1519], ["Se", "4a", 0.2353, 0.6152, 0.9409], ["Se", "4a", 0.2316, 0.8741, 0.8524], ["Se", "4a", 0.2322, 0.6238, 0.3623]], "relaxed_in": "revPBE", "starting_structure": "a measured one from the Crystallography Open Database", "before_relaxation": {"space_group": "P2_12_12_1", "cell": {"a": 7.934, "b": 12.734, "c": 18.539}, "sites": [["Cs", "4a", 0.2448, 0.1832, 0.1571], ["Cs", "4a", 0.2498, 0.8736, 0.0512], ["Cd", "4a", 0.0209, 0.9972, 0.3468], ["Sn", "4a", 0.01, 0.4796, 0.6529], ["Sn", "4a", 0.2336, 0.427, 0.9847], ["Sn", "4a", 0.2373, 0.4468, 0.3217], ["Se", "4a", 0.0069, 0.115, 0.9499], ["Se", "4a", 0.0128, 0.1049, 0.7381], ["Se", "4a", 0.0255, 0.8781, 0.2302], ["Se", "4a", 0.0344, 0.8698, 0.4599], ["Se", "4a", 0.2333, 0.6292, 0.1587], ["Se", "4a", 0.2357, 0.6217, 0.9516], ["Se", "4a", 0.2375, 0.8613, 0.8516], ["Se", "4a", 0.241, 0.6423, 0.3559]]}}, "measured": ["The calculation began from the structure of COD 4001813 (Morris et al., Chemistry of Materials, 2013, doi:10.1021/cm401817r)."], "notes_on_the_results": {"notes": ["Relaxed Cs₂CdSn₃Se₈: space group P2_12_12_1, 56 atoms in the primitive cell, 43.30 Å³ per atom, 3.74 g/cm³", "Neighbours: Cs1 has 6 Se at 3.92 to 4.22 Å [2 more Se at 4.72 to 4.77 Å]. Cs2 has 9 Se at 3.93 to 4.48 Å. Cd has 4 Se (1 at 2.71, 1 at 2.72 and 2 at 2.73 Å) [CdSe₄ tetrahedron, angles 100 to 114°]. Sn1, Sn2 and Sn3 have 4 Se at 2.51 to 2.64 Å [SnSe₄ tetrahedron, angles 97 to 118°]. Se1 and Se2 have 2 Sn at 2.59 to 2.64 Å (100 to 101° apart) and 2 Cs at 4.05 to 4.29 Å. Se3, Se4 and Se7 have 1 Sn at 2.51 to 2.54 Å, 1 Cd at 2.72 to 2.73 Å (Sn–Se–Cd 98 to 105°) and 2 Cs at 3.92 to 4.31 Å. Se5 has 1 Sn at 2.53 Å, 1 Cd at 2.71 Å (Sn–Se–Cd 106°) and 1 Cs at 4.20 Å. Se6 has 2 Sn at 2.61 and 2.63 Å (83° apart) and 3 Cs (1 at 4.06, 1 at 4.27 and 1 at 4.48 Å). Se8 has 2 Sn at 2.61 and 2.62 Å (84° apart) and 1 Cs at 4.22 Å. The shortest Sn–Sn distance is 3.48 Å and Cd–Sn 3.94 Å.", "DFT ends in this structure from a learned potential's guess, which lay near the starting structure.", "Formation energy: −0.673 eV per atom, from bcc Cs (space group Im-3m), hcp Cd (space group P6_3/mmc), grey Sn (space group Fd-3m) and trigonal Se (space group P3_121).", "Magnetism: no moments survive from a start with parallel spins.", "Band gap (revPBE): 1.53 eV, direct, at Γ. The valence bands are as high at the zone-boundary point k = (0.5, 0.5, 0), to within 0.01 eV. Here k is in the reciprocal axes of the conventional cell."]}, "run_times": {"this_calculation": ["The learned potential PET-MAD, first guess at the structure, which DFT may not use (56 atoms): 19 s on 4 vCPUs (AMD EPYC).", "revPBE single point (56 atoms, 6 k-points, spin-polarised): 42 s on 16 vCPUs (AMD EPYC).", "revPBE relaxation, 3 runs (56 atoms): from 83 s (6 k-points, 10 steps) to 2.2 min (24 k-points, 2 steps) on 16 vCPUs, summing to 5.3 min.", "revPBE single point with band energies, 2 runs (56 atoms, 4 k-points): 6.3 min (bands at 28 k-points) and 13 min (bands at 69 k-points) on 16 vCPUs (Intel Xeon).", "Together these used 6.6 vCPU-hours."]}}